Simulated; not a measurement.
{"formula": "TbZrSb", "space_group": "I4/mmm", "property": "surface energy and work function", "of": {"face": "(1 0 3)", "terminations": ["Zr, with Sb at 0.35 Å beneath it as cut", "Sb, with Tb at 1.24 Å beneath it as cut"]}, "method": {"name": "r²SCAN+rVV10 on a slab", "program": "our DFT code", "known_error": "In our r²SCAN tests, work functions were 0.2 eV too low on average and up to 0.7 (37 faces of 16 crystals), and five elements' mean surface energies within 21% of measurement; compounds' are untested."}, "notes": ["The surface stress is rough: in our test on one face of a metal, it went from 0.8 to 1.9 N/m with the mesh and the thickness.", "The slab's two sides differ, so its energy and stress are their means, and any pair of numbers is in the order of the terminations.", "The slab is bare and stoichiometric. A learned potential (PET-OMat) chose its cut and starting positions, from which r²SCAN+rVV10 relaxed it, with its middle held. A reconstruction may have been missed, and no other thickness was tried.", "The values leave out spin–orbit coupling.", "The remaining notes are on the crystal's structure and ground state.", "Tb is calculated as trivalent, with its 4f electrons held in the core, so their moment and levels are left out. Its PAW file is pslibrary's, regenerated with an added f projector that was set by agreement with VASP.", "The ground state's values with spin–orbit coupling are our DFT code's without it, plus the changes that VASP finds in r²SCAN, since our DFT code can't add it with our PAW files that hold 4f electrons in the core."], "structure": {"cell": {"a": 4.258, "c": 16.629}, "sites": [["Tb", "4e", 0, 0, 0.177], ["Zr", "4c", 0, 0.5, 0], ["Sb", "4e", 0, 0, 0.3675]], "relaxed_in": "r²SCAN+rVV10", "starting_structure": "a calculated one from the Materials Project", "slab": {"atoms": 24, "thickness_A": 13.5, "surface_cell": {"a": 4.26, "b": 10.7, "gamma": 101.5}}}, "values": {"mean_surface_energy_J_per_m2": 1.65, "work_function_eV": [3.72, 3.97], "mean_tensile_surface_stress_averaged_over_directions_N_per_m": 1.0, "outer_atoms_move_out_from_slab_middle_A": [{"Zr": -0.21}, {"Sb": -0.08}]}, "ground_state": {"method": "r²SCAN+rVV10", "program": "our DFT code", "energy_above_hull_meV_per_atom": 0, "magnetic_order_without_4f_moments": "none"}, "notes_on_the_results": {"notes": ["The cut breaks 13.4 Tb–Sb (3.10 to 3.17 Å), 9.0 Tb–Zr (3.63 Å), 4.5 Tb–Tb (3.87 Å), 4.5 Zr–Sb (3.06 Å) and 4.5 Zr–Zr (3.01 Å) bonds per nm², for the two new faces together.", "Another cut of this face gives 1.63 J/m²."]}, "run_times": {"this_property": ["The learned potential PET-OMat, first guess at the structure, which DFT may not use (6 atoms): 14 s on 4 vCPUs (Intel Xeon).", "The learned potential PET-OMat, screening and relaxations of candidate slabs, 3 runs (at most 96 atoms): from 30 s (1 face) to 1.9 min (12 faces) on 16 vCPUs (AMD EPYC), summing to 2.9 min.", "Our DFT code, r²SCAN+rVV10 relaxation in a fixed cell, 6 runs (cell with vacuum): from 18 s (12 atoms, 81 k-points, 5 steps) to 2.3 min (24 atoms, 36 k-points, 6 steps) on 16 vCPUs, summing to 8.8 min.", "Our DFT code, r²SCAN+rVV10 single point, 9 runs: from 15 s (12 atoms, 169 k-points, cell with vacuum) to 3.3 min (24 atoms, 78 k-points, cell with vacuum) on 16 vCPUs (AMD EPYC), summing to 13 min.", "Our DFT code, r²SCAN+rVV10 single point, 2 runs (6 atoms): 34 s (1,352 k-points) and 2.1 min (1,456 k-points) on 4 vCPUs.", "Together these used 6.6 vCPU-hours.", "These runs were for 6 cuts of its faces together."]}}